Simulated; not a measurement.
{"formula": "Y2Ni4Ga3Si", "space_group": "P-4m2", "property": "relaxed structure and formation energy", "method": {"name": "r²SCAN", "program": "dft", "known_error": "On magnetic metals in our tests, it missed measured formation enthalpies by 0.08 eV per atom and volumes by 2% on average. Its competing phases and elements may have used any of our builds. Put on one zero, their energies agreed within 0.13 meV per atom in nine of ten, but about one magnetic run in fifty ended in another state."}, "notes": ["A learned potential took the relaxation's first steps, and DFT finished it. No distortion of lower symmetry was looked for, except any that an order of spins or orbitals brings, so the crystal may be unstable against one.", "The hull is built from a list of measured and predicted phases of these elements, in the same method. Most of those were relaxed by a learned potential and then loosely by DFT, which in a few left the potential's cell as it was.", "In our tests the cohesive energies of 22 transition metals missed by 0.4 eV per atom on average, and a compound carries its elements' errors in proportion.", "The states at the Fermi level are averaged over about 0.1 eV.", "A label such as Ni1 counts that element's sites, in the structure's order.", "Our list of phases has no other structure of this formula, so none was compared."], "caution": "Some of these results are doubtful; see the notes after them.", "structure": {"cell": {"a": 4.018, "c": 9.71}, "sites": [["Y", "2g", 0, 0.5, 0.2539], ["Ni", "1a", 0, 0, 0], ["Ni", "1b", 0.5, 0.5, 0], ["Ni", "2g", 0, 0.5, 0.6247], ["Ga", "1c", 0.5, 0.5, 0.5], ["Ga", "2g", 0, 0.5, 0.8688], ["Si", "1d", 0, 0, 0.5]], "relaxed_in": "r²SCAN", "before_relaxation": {"source": "a calculated one from the Alexandria database", "space_group": "P-4m2", "cell": {"a": 4.006, "c": 10.013}, "sites": [["Y", "2g", 0, 0.5, 0.258], ["Ni", "1a", 0, 0, 0], ["Ni", "1b", 0.5, 0.5, 0], ["Ni", "2g", 0, 0.5, 0.627], ["Ga", "1c", 0.5, 0.5, 0.5], ["Ga", "2g", 0, 0.5, 0.8667], ["Si", "1d", 0, 0, 0.5]]}}, "values": {"formation_energy_eV_per_atom": -0.648, "energy_above_hull_meV_per_atom": 48, "cohesive_energy_eV_per_atom": 4.65, "band_gap_eV": 0.0, "states_at_fermi_level_per_eV_per_atom": 0.51, "unenhanced_sommerfeld_coefficient_mJ_per_K2_per_mol_of_atoms": 1.2, "density_g_per_cm3": 6.88, "volume_Å3_per_atom": 15.68, "magnetic_order": "ferromagnetic", "kind_of_order_is_decided_in_this_method": false, "net_moment_μB_per_formula_unit": 0.6, "dimensions_of_bonding": 3, "is_polar": false, "nearest_neighbours_Å": {"Ni–Ga": 2.35, "Ni–Si": 2.35, "Y–Ni": 3.08}, "neighbours": {"Y": "8 Ni (4 at 3.08 and 4 at 3.18 Å), 6 Ga (4 at 3.08 and 2 at 3.12 Å) and 2 Si at 3.12 Å", "Ni1 and Ni2": "4 Ga at 2.38 Å, 4 Ni at 2.84 Å and 4 Y at 3.18 Å [distorted cuboctahedron]", "Ni3": "3 Ga (2 at 2.35 and 1 at 2.37 Å), 2 Si at 2.35 Å and 4 Y at 3.08 Å", "Ga1": "4 Ni at 2.35 Å, 4 Si at 2.84 Å and 4 Y at 3.12 Å", "Ga2": "5 Ni (1 at 2.37 and 4 at 2.38 Å) and 4 Y at 3.08 Å", "Si": "4 Ni at 2.35 Å, 4 Ga at 2.84 Å and 4 Y at 3.12 Å [distorted cuboctahedron]"}, "shortest_distances_of_other_pairs_Å": {"Ga–Ga": 3.82}, "lowest_mixture_of_other_formulas": [{"formula": "YNi2GaSi", "space_group": "P4/nmm", "share_of_atoms": 0.5, "formation_energy_eV_per_atom": -0.769, "structure_is_by_analogy": true}, {"formula": "YNi3Ga2", "space_group": "P-62m", "share_of_atoms": 0.3, "formation_energy_eV_per_atom": -0.566, "structure_is_by_analogy": true}, {"formula": "YNiGa2", "space_group": "Cmmm", "share_of_atoms": 0.2, "formation_energy_eV_per_atom": -0.708, "structure_is_by_analogy": true}], "energy_above_that_mixture_meV_per_atom": 48}, "notes_on_the_results": {"notes": ["The formation energy is relative to hcp Y (ferromagnetic in r²SCAN, unlike the real metal; the moments lower that metal by about 40 meV per Y atom), ferromagnetic fcc Ni, α-Ga and diamond Si.", "The YNi₃Ga₂ in the mixture lies 14 meV per atom below a measured form, which is in space group P6/mmm (COD 1523637).", "The YNiGa₂ in the mixture lies 14 meV per atom below a measured form, which is in space group Cmcm (COD 1523101).", "The magnetic order is undecided, since the lowest states are too close to rank with confidence. DFT often gives a metal weak moments that the real one lacks, so this one's may not be real."]}, "run_times": {"relaxation_and_ground_state": ["The learned potential PET-OMat, first guess at the structure, which DFT may not use (10 atoms): 9 s on 4 vCPUs (AMD EPYC).", "r²SCAN single point, 8 runs: from 9 s (10 atoms, 196 k-points, light settings) to 59 s (20 atoms, 98 k-points, spin-polarised, light settings) on 4 vCPUs (AMD EPYC), summing to 3.4 min.", "r²SCAN single point, 5 runs (spin-polarised): from 16 s (10 atoms, 576 k-points) to 31 s (40 atoms, 54 k-points, light settings) on 16 vCPUs (AMD EPYC), summing to 2.1 min.", "r²SCAN relaxation (10 atoms, 256 k-points, spin-polarised, 5 steps): 22 s on 16 vCPUs (AMD EPYC).", "r²SCAN single point (10 atoms, 196 k-points, spin-polarised, light settings): 2.6 min on 4 vCPUs (AMD EPYC).", "r²SCAN single point, 2 runs (20 atoms, spin-polarised, light settings): 78 s (108 k-points) and 1.7 min (128 k-points) on 16 vCPUs (AMD EPYC).", "r²SCAN single point with band energies (10 atoms, 576 k-points, bands at 148 k-points, spin-polarised): 27 s on 16 vCPUs (AMD EPYC).", "Together these used 2.0 vCPU-hours."]}}